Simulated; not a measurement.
{"formula": "La2Zr2O7", "space_group": "Fd-3m", "property": "phonon spectrum", "method": {"name": "harmonic phonons by finite displacements in r²SCAN", "program": "The DFT code for the forces and phonopy 4.13 for the interpolation, with our own scripts for the force constants and sums", "known_error": "In our tests of r²SCAN on insulators without moments, the highest optical frequency at Γ, without any longitudinal shift, was typically 1.3% from the measured one (91 crystals) and the entropy at 298 K 1.2% (62), with nine in ten within about 6 and 4%, but one soft polar mode was 30% too low."}, "notes": ["The force constants are from frozen waves at 3 distinct wavevectors, on a superlattice that is at least 15 Å across.", "The LO–TO splitting is from Born charges and ε∞ found by perturbation theory with r²SCAN.", "The sums over the modes are given whether or not the crystal survives to each temperature, and leave out anharmonicity and thermal expansion.", "An instability between the calculated wavevectors could be missed, as could a weak one to a uniform strain.", "The Debye temperature is that of a Debye spectrum with the same mean frequency, and can lie far from the usual one, which rests on the sound waves.", "The dispersion's lines are in the reciprocal axes of the conventional cell, and run from Γ up to the wave that doubles the primitive cell. A point with * is interpolated, which is least sure for the lowest branches, and can make a real mode imaginary. At ζ = 0 the longitudinal modes have their shift for that direction.", "The remaining notes are on the crystal's structure and ground state.", "The gap in r²SCAN is typically 20 to 30% too narrow, by our tests."], "caution": "The crystal's structure or ground state is in some doubt; see the notes after the results.", "structure": {"origin_choice": 2, "cell": {"a": 10.814}, "sites": [["La", "16c", 0, 0, 0], ["Zr", "16d", 0.5, 0.5, 0.5], ["O", "8a", 0.125, 0.125, 0.125], ["O", "48f", 0.4184, 0.125, 0.125]], "relaxed_in": "r²SCAN", "starting_structure": "a measured one from the Crystallography Open Database"}, "values": {"has_imaginary_modes": false, "highest_frequency_cm-1": 747, "optical_frequencies_at_gamma_cm-1": [54, 54, 54, 93, 93, 98, 98, 98, 133, 133, 133, 134, 134, 134, 135, 135, 193, 193, 193, 223, 223, 223, 240, 240, 240, 245, 277, 277, 277, 289, 293, 293, 293, 304, 304, 318, 318, 318, 352, 352, 352, 356, 374, 374, 382, 382, 382, 481, 481, 481, 483, 508, 508, 508, 540, 540, 540, 543, 543, 543, 737, 737, 737], "frequencies_at_zone_boundary_cm-1": {"L": [55, 65, 65, 74, 74, 97, 97, 105, 105, 123, 126, 131, 131, 147, 147, 158, 177, 177, 179, 189, 189, 190, 190, 202, 215, 219, 248, 259, 259, 267, 274, 275, 275, 287, 287, 296, 321, 321, 325, 325, 348, 348, 350, 370, 370, 370, 370, 380, 382, 404, 447, 447, 505, 513, 513, 535, 538, 544, 549, 549, 552, 552, 652, 736, 738, 738], "X": [63, 63, 77, 77, 86, 86, 99, 99, 123, 123, 128, 128, 163, 163, 165, 165, 172, 172, 175, 175, 190, 190, 196, 196, 230, 230, 244, 244, 252, 252, 260, 260, 289, 289, 315, 315, 324, 324, 326, 326, 335, 335, 354, 354, 370, 370, 378, 378, 391, 391, 441, 441, 504, 504, 531, 531, 541, 541, 552, 552, 556, 556, 696, 696, 742, 742]}, "dispersion_cm-1": {"(ζ, 0, 0)": {"ζ = 0": [0, 0, 0, 54, 54, 54, 93, 93, 98, 98, 100, 133, 133, 134, 134, 134, 135, 135, 143, 193, 193, 220, 223, 223, 236, 240, 240, 240, 245, 277, 277, 277, 289, 293, 293, 293, 304, 304, 318, 318, 351, 352, 352, 356, 374, 374, 382, 382, 382, 454, 481, 481, 483, 508, 508, 508, 540, 540, 540, 543, 543, 543, 654, 737, 737, 737], "ζ = 1/2*": [51, 51, 63, 64, 64, 89, 95, 105, 105, 108, 129, 130, 130, 144, 144, 147, 152, 157, 160, 186, 186, 199, 199, 216, 230, 235, 247, 254, 254, 271, 271, 274, 286, 286, 303, 304, 304, 313, 318, 318, 351, 355, 355, 358, 361, 367, 376, 376, 387, 421, 460, 460, 508, 508, 515, 521, 540, 542, 545, 545, 551, 551, 662, 728, 739, 739], "ζ = 1": [63, 63, 77, 77, 86, 86, 99, 99, 123, 123, 128, 128, 163, 163, 165, 165, 172, 172, 175, 175, 190, 190, 196, 196, 230, 230, 244, 244, 252, 252, 260, 260, 289, 289, 315, 315, 324, 324, 326, 326, 335, 335, 354, 354, 370, 370, 378, 378, 391, 391, 441, 441, 504, 504, 531, 531, 541, 541, 552, 552, 556, 556, 696, 696, 742, 742]}, "(ζ, ζ, 0)": {"ζ = 0": [0, 0, 0, 54, 54, 54, 93, 93, 98, 98, 100, 133, 133, 134, 134, 134, 135, 135, 143, 193, 193, 220, 223, 223, 236, 240, 240, 240, 245, 277, 277, 277, 289, 293, 293, 293, 304, 304, 318, 318, 351, 352, 352, 356, 374, 374, 382, 382, 382, 454, 481, 481, 483, 508, 508, 508, 540, 540, 540, 543, 543, 543, 654, 737, 737, 737], "ζ = 1/2*": [59, 63, 68, 70, 78, 89, 98, 108, 115, 121, 130, 131, 139, 144, 145, 154, 163, 168, 176, 181, 184, 194, 204, 217, 220, 232, 242, 247, 259, 265, 267, 280, 282, 285, 285, 312, 312, 321, 324, 326, 345, 346, 359, 359, 362, 373, 374, 376, 387, 404, 449, 452, 504, 511, 519, 529, 540, 541, 550, 551, 552, 552, 662, 722, 738, 745], "ζ = 1": [63, 63, 77, 77, 86, 86, 99, 99, 123, 123, 128, 128, 163, 163, 165, 165, 172, 172, 175, 175, 190, 190, 196, 196, 230, 230, 244, 244, 252, 252, 260, 260, 289, 289, 315, 315, 324, 324, 326, 326, 335, 335, 354, 354, 370, 370, 378, 378, 391, 391, 441, 441, 504, 504, 531, 531, 541, 541, 552, 552, 556, 556, 696, 696, 742, 742]}, "(ζ, ζ, ζ)": {"ζ = 0": [0, 0, 0, 54, 54, 54, 93, 93, 98, 98, 100, 133, 133, 134, 134, 134, 135, 135, 143, 193, 193, 220, 223, 223, 236, 240, 240, 240, 245, 277, 277, 277, 289, 293, 293, 293, 304, 304, 318, 318, 351, 352, 352, 356, 374, 374, 382, 382, 382, 454, 481, 481, 483, 508, 508, 508, 540, 540, 540, 543, 543, 543, 654, 737, 737, 737], "ζ = 1/4*": [45, 45, 54, 65, 65, 87, 96, 96, 102, 102, 125, 130, 132, 132, 141, 141, 154, 156, 156, 192, 192, 199, 199, 222, 228, 234, 238, 258, 258, 274, 274, 278, 283, 288, 291, 291, 314, 314, 319, 319, 352, 356, 356, 360, 360, 366, 380, 380, 383, 424, 465, 465, 503, 511, 511, 520, 539, 544, 545, 545, 549, 549, 653, 736, 737, 737], "ζ = 1/2": [55, 65, 65, 74, 74, 97, 97, 105, 105, 123, 126, 131, 131, 147, 147, 158, 177, 177, 179, 189, 189, 190, 190, 202, 215, 219, 248, 259, 259, 267, 274, 275, 275, 287, 287, 296, 321, 321, 325, 325, 348, 348, 350, 370, 370, 370, 370, 380, 382, 404, 447, 447, 505, 513, 513, 535, 538, 544, 549, 549, 552, 552, 652, 736, 738, 738]}}, "density_of_states": {"bin_width_cm-1": 40, "percent_of_modes": [0, 7, 7, 10, 10, 6, 9, 8, 9, 9, 1, 3, 4, 11, 0, 0, 1, 1, 4]}, "mean_frequency_cm-1": 310, "mean_frequency_by_element_cm-1": {"La": 126, "Zr": 218, "O": 389}, "debye_temperature_of_the_mean_frequency_K": 594, "widest_gap_cm-1": 96, "branch_groups": [{"branches": 62, "range_cm-1": [0, 556], "kinetic_energy_percent": {"O": 62, "La": 19, "Zr": 19}}, {"branches": 4, "range_cm-1": [652, 747], "kinetic_energy_percent": {"O": 96}}], "zero_point_energy_meV_per_atom": 57.6, "vibrational_free_energy_meV_per_atom": {"50 K": 57, "100 K": 55, "200 K": 45, "298 K": 25, "600 K": -71, "1000 K": -255}, "vibrational_entropy_J_per_K_mol_atoms": {"50 K": 1.7, "100 K": 6.0, "200 K": 15.0, "298 K": 22.4, "600 K": 37.9, "1000 K": 50.1}, "isochoric_heat_capacity_J_per_K_mol_atoms": {"50 K": 3.6, "100 K": 9.2, "200 K": 16.7, "298 K": 20.2, "600 K": 23.5, "1000 K": 24.4}, "isochoric_specific_heat_at_298_K_J_per_g_K": 0.389, "mean_on_site_force_constant_N_per_m": {"La": 182, "Zr": 321, "O": 167}, "rms_displacement_along_one_axis_at_298_K_Å": {"La": 0.081, "Zr": 0.061, "O": 0.082}, "rms_displacement_along_one_axis_at_0_K_Å": {"La": 0.035, "Zr": 0.033, "O": 0.058}}, "ground_state": {"method": "r²SCAN", "program": "dft", "energy_above_hull_meV_per_atom": 0, "magnetic_order": "none"}, "notes_on_the_results": {"notes": ["The optical frequencies at Γ are without the shift of the longitudinal modes, which takes none above the highest.", "The zone's boundary is listed only where a wave doubles the cell. The softest mode there has 100% of its kinetic energy on La, and moves the atoms mostly across the wavevector. La moves furthest.", "The remaining notes are on the crystal's structure and ground state.", "Learned potentials relaxed some other structures of this formula and put them higher, and DFT didn't calculate them, so one may still be lower."]}, "run_times": {"this_property": ["r²SCAN single point (22 atoms, 4×4×4 k-mesh): 11 s on 4 vCPUs (Intel Xeon).", "r²SCAN single point, 19 runs: from 13 s (22 atoms, 4×4×4 k-mesh) to 46 s (44 atoms, 32 k-points) on 16 vCPUs, summing to 9.3 min.", "r²SCAN DFPT permittivity and Born charges with their ground state (22 atoms, 3×3×3 k-mesh, 4×4×4 k-mesh for the field's response in a reduced basis): 2.9 min on 4 vCPUs (Intel Xeon 6975P-C).", "phonopy, phonon spectrum and thermal properties from given force constants (22 atoms): 4 s on 4 vCPUs (AMD EPYC).", "phonopy, phonon density of states from given force constants (22 atoms): 2 s on 4 vCPUs (AMD EPYC).", "phonopy, phonon dispersion from given force constants (22 atoms): 2 s on 4 vCPUs (AMD EPYC).", "Together these used 2.7 vCPU-hours."]}}